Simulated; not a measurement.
{"material": "amorphous Zr₅₇Ti₃₁Nb₁₂ oxide", "family": "amorphous high-κ oxides", "design": {"base": "Zr", "second": "Ti", "second_percent": 31, "third": "Nb", "third_percent": 12, "fourth": null, "fourth_percent": 0, "nitrogen": 0}, "nominal_atomic_percent": {"Nb": 3.92, "O": 67.32, "Ti": 10.13, "Zr": 18.63}, "method": "One cell of this glass, which learned potentials quenched from the melt and DFT then relaxed. One cell's values scatter about the glass's. Springs kept the hot anions from pairing. So fast a quench leaves more disorder than a real glass has, and the composition may really crystallise or unmix. VASP then calculated the cells in r²SCAN+rVV10 at one k-point, without spin. A cell counts as relaxed if no force is over 0.15 eV/Å. A learned potential proposes how the ions follow a strain or a field, and directions in which it slides are pinned. That can leave one cell's modulus a fifth too high. The moduli are Voigt's averages, an upper bound. Neighbours are counted within 1.32 times the cation's usual distance to its three nearest anions, and their means are over the cations. The mean bond length averages each kind of bond's median. The formation energy is from the elements' crystals and molecules, whose runs had their own cutoff and k-meshes, with no correction. The electrons' responses are plain r²SCAN's. The spectrum is of independent electrons on a finer mesh, with the empty bands raised by HSE06's shift. Tauc's line is fitted where α is 30,000 to 200,000 per cm, and no gap is given where it ends well below the cells' lowest transitions. The index is at 633 nm, from ε∞ in a finite field, with that spectrum's dispersion.", "check_against_measurements": {"summary": "Against measurements on dense films and bulk glasses of oxides and oxynitrides, this method's mean error, and its root-mean-square error in a change, were: density 1% low and 5% (45 cases); Young's modulus 18% low and 21% (29 cases); index 1% high and 3% (34 cases); dielectric constant κ 3% low and 37% (76 cases); Tauc gap 13% low and 23% (31 cases, and 1 with no value). Over amorphous materials of all sorts, they were 1% high and 2% for 50 bond lengths, and 1% high and 13% for 53 coordination numbers. No formation energy or thermal conductivity was compared.", "properties": {"density": {"bar": "met", "least_change_taken_as_resolved": "12%"}, "Young's modulus": {"bar": "missed, with an error in a change of 21% (23% among films), against a bar of 11% and 64% for predicting no change", "least_change_taken_as_resolved": "26%"}, "refractive index": {"bar": "missed, with an error in a change of 4.1% among films, against a bar of 3.5% and 19% for predicting no change", "least_change_taken_as_resolved": "7%"}, "dielectric constant κ": {"bar": "missed, with an error in a change of 37% (45% among films), against a bar of 15% and 90% for predicting no change", "least_change_taken_as_resolved": "57%"}, "Tauc gap": {"bar": "missed, with an error in a change of 23%, against a bar of 9% and 39% for predicting no change", "least_change_taken_as_resolved": "26%"}, "mean bond length": {"bar": "missed, with an error in a change of 2.7% among films, against a bar of 2% and 22% for predicting no change", "least_change_taken_as_resolved": "4%"}, "mean coordination number": {"bar": "missed, with an error in a change of 13% (15% among films), against a bar of 10% and 69% for predicting no change", "least_change_taken_as_resolved": "17%"}}}, "known_limit": "In the comparison with measurements, five of nine films with much La or Zr had a calculated κ of 1.6 to 1.8 times the measured one, though two of LaLuO₃ had a third too little. So a rise in κ that comes from adding either may not be real.", "atoms_in_the_cell": {"Nb": 4, "O": 68, "Ti": 10, "Zr": 19}, "density_g_per_cm3": 5.089, "youngs_modulus_gpa": 144.168, "mean_coordination": 6.364, "mean_bond_length_angstrom": 2.078, "formation_energy_ev_per_atom": -3.467, "static_dielectric_constant": 23.074, "refractive_index": 2.289, "tauc_gap_ev": 4.347, "bulk_modulus_gpa": 118.963, "shear_modulus_gpa": 55.534, "electronic_dielectric_constant": 5.009, "hse06_gap_between_levels_at_gamma_ev": 4.293, "failures": [], "structure_from_the_learned_potential": {"cubic_cell_side_angstrom": 10.623, "positions_angstrom": {"Nb": [[9.025, 7.658, 3.198], [9.816, 8.974, 8.388], [1.918, 10.492, 0.061], [0.912, 1.409, 7.944]], "O": [[5.729, 6.291, 0.044], [9.755, 5.837, 3.989], [3.954, 6.93, 9.009], [7.116, 3.13, 4.914], [2.096, 4.461, 3.889], [0.106, 4.066, 9.945], [5.336, 3.197, 7.944], [4.367, 3.858, 5.309], [1.379, 6.662, 9.744], [5.185, 8.344, 4.073], [3.472, 3.245, 9.725], [5.304, 5.431, 2.614], [2.675, 2.263, 7.239], [0.961, 5.058, 1.569], [9.369, 9.523, 3.218], [0.507, 3.307, 7.197], [5.405, 0.059, 8.715], [5.873, 0.553, 0.978], [8.751, 2.151, 0.782], [3.077, 10.614, 7.743], [2.987, 2.741, 2.054], [1.076, 5.673, 6.173], [8.26, 5.102, 5.83], [2.325, 2.124, 4.721], [10.168, 3.253, 4.145], [6.388, 5.532, 8.241], [8.338, 7.749, 5.031], [2.318, 7.569, 1.958], [6.246, 8.544, 9.544], [0.367, 7.869, 4.454], [9.568, 5.618, 8.155], [0.907, 0.572, 6.301], [9.421, 7.881, 9.829], [3.366, 5.202, 0.457], [0.209, 0.854, 3.598], [2.39, 9.894, 4.698], [0.578, 2.264, 1.608], [4.787, 8.559, 1.537], [6.131, 3.763, 0.458], [4.807, 0.032, 3.186], [9.526, 9.746, 6.371], [7.863, 4.304, 2.522], [9.716, 1.733, 8.456], [7.043, 1.594, 9.701], [8.191, 10.186, 8.568], [3.037, 7.035, 4.311], [3.676, 0.919, 10.6], [4.681, 0.979, 5.723], [7.03, 9.995, 4.395], [5.634, 8.618, 6.741], [2.894, 9.002, 10.031], [3.178, 4.968, 7.621], [7.62, 1.151, 2.758], [7.932, 9.875, 0.858], [8.258, 7.752, 7.525], [8.277, 5.735, 0.17], [0.585, 10.165, 8.845], [7.256, 0.868, 6.462], [0.316, 7.826, 7.366], [10.307, 7.177, 1.872], [5.598, 6.037, 5.705], [1.515, 1.628, 9.788], [0.261, 10.159, 0.83], [8.012, 3.374, 7.751], [3.197, 7.989, 6.831], [7.394, 7.553, 2.332], [2.634, 10.5, 1.902], [5.364, 2.431, 2.809]], "Ti": [[4.148, 1.133, 1.778], [2.943, 0.685, 5.822], [1.045, 2.554, 3.349], [6.878, 10.263, 10.002], [7.048, 2.189, 1.138], [6.682, 5.269, 1.385], [8.628, 4.187, 4.17], [4.57, 7.426, 5.493], [9.782, 3.861, 8.332], [7.875, 1.573, 8.07]], "Zr": [[1.867, 3.565, 0.408], [6.339, 4.34, 6.472], [7.428, 6.856, 9.306], [3.657, 7.202, 0.425], [4.172, 1.674, 8.608], [6.296, 1.292, 4.488], [4.697, 4.837, 9.352], [4.164, 4.016, 3.33], [2.328, 3.982, 6.039], [3.427, 8.854, 3.17], [0.229, 9.851, 4.83], [2.046, 6.665, 7.829], [6.461, 9.509, 2.406], [4.363, 8.963, 8.294], [1.28, 6.315, 3.307], [9.666, 6.555, 6.15], [9.598, 0.676, 1.891], [10.385, 6.052, 0.133], [7.49, 9.339, 6.246]]}}, "structure_relaxed_by_dft": {"cubic_cell_side_angstrom": 10.621, "positions_angstrom": {"Nb": [[9.021, 7.634, 3.201], [9.813, 8.988, 8.394], [1.906, 10.487, 0.061], [0.895, 1.434, 7.934]], "O": [[5.742, 6.291, 0.021], [9.79, 5.847, 4.034], [3.95, 6.939, 9.009], [7.137, 3.127, 4.897], [2.111, 4.465, 3.896], [0.111, 4.054, 9.937], [5.348, 3.17, 7.935], [4.375, 3.841, 5.287], [1.379, 6.638, 9.74], [5.181, 8.359, 4.09], [3.456, 3.258, 9.701], [5.283, 5.467, 2.574], [2.661, 2.267, 7.234], [0.972, 5.028, 1.572], [9.349, 9.497, 3.216], [0.49, 3.317, 7.192], [5.41, 0.067, 8.722], [5.85, 0.507, 0.969], [8.751, 2.209, 0.85], [3.087, 10.614, 7.734], [2.973, 2.741, 2.075], [1.069, 5.664, 6.196], [8.273, 5.095, 5.857], [2.291, 2.119, 4.74], [10.181, 3.258, 4.107], [6.373, 5.531, 8.208], [8.33, 7.742, 5.031], [2.325, 7.561, 1.96], [6.252, 8.534, 9.541], [0.374, 7.88, 4.45], [9.536, 5.629, 8.202], [0.901, 0.547, 6.319], [9.426, 7.879, 9.827], [3.38, 5.197, 0.461], [0.179, 0.846, 3.589], [2.388, 9.901, 4.692], [0.608, 2.194, 1.581], [4.792, 8.555, 1.55], [6.17, 3.768, 0.474], [4.802, 0.041, 3.197], [9.519, 9.732, 6.38], [7.884, 4.47, 2.586], [9.695, 1.736, 8.464], [7.056, 1.589, 9.738], [8.182, 10.187, 8.566], [3.039, 7.031, 4.321], [3.654, 0.94, 10.615], [4.674, 0.989, 5.719], [7.015, 9.993, 4.409], [5.637, 8.597, 6.747], [2.894, 9.009, 10.033], [3.215, 4.978, 7.594], [7.572, 1.092, 2.737], [7.968, 9.906, 0.843], [8.26, 7.754, 7.526], [8.279, 5.724, 0.155], [0.591, 10.169, 8.836], [7.25, 0.868, 6.467], [0.319, 7.825, 7.377], [10.304, 7.148, 1.88], [5.619, 6.03, 5.649], [1.527, 1.618, 9.753], [0.257, 10.133, 0.826], [8.001, 3.372, 7.752], [3.194, 7.996, 6.828], [7.396, 7.568, 2.312], [2.638, 10.49, 1.91], [5.368, 2.441, 2.775]], "Ti": [[4.137, 1.128, 1.784], [2.942, 0.679, 5.833], [1.06, 2.534, 3.329], [6.865, 10.239, 10.007], [7.017, 2.154, 1.09], [6.691, 5.303, 1.382], [8.645, 4.2, 4.197], [4.57, 7.416, 5.489], [9.763, 3.869, 8.334], [7.848, 1.577, 8.072]], "Zr": [[1.869, 3.555, 0.404], [6.328, 4.331, 6.458], [7.438, 6.836, 9.281], [3.678, 7.198, 0.442], [4.158, 1.679, 8.607], [6.288, 1.295, 4.481], [4.678, 4.852, 9.324], [4.174, 4.039, 3.31], [2.327, 3.986, 6.029], [3.428, 8.854, 3.172], [0.229, 9.853, 4.834], [2.048, 6.67, 7.828], [6.474, 9.522, 2.424], [4.37, 8.959, 8.289], [1.277, 6.309, 3.308], [9.671, 6.562, 6.162], [9.572, 0.653, 1.883], [10.38, 6.044, 0.131], [7.486, 9.333, 6.247]]}}, "run_times": ["melt and quench on the learned potential PET-MAD-S 1.6 (with VASP's single points, to correct its pressure), 6 runs (98 to 101 atoms): 2,996 to 5,809 s each on 4 vCPUs (AMD EPYC, Intel Xeon).", "r²SCAN+rVV10 relaxation in VASP, 6 runs (98 to 101 atoms): 485 to 1,724 s each on 16 vCPUs (AMD EPYC, Intel Xeon).", "r²SCAN response to a field in VASP, 4 runs (98 to 101 atoms): 1,988 to 2,837 s each on 16 vCPUs (AMD EPYC).", "r²SCAN+rVV10 force constants in VASP, 4 runs (98 to 101 atoms): 619 to 797 s each on 16 vCPUs (AMD EPYC).", "r²SCAN+rVV10 elastic constants in VASP, 5 runs (98 to 101 atoms): 817 to 2,088 s each on 16 vCPUs (AMD EPYC, Intel Xeon).", "HSE06 levels in VASP, 4 runs (98 to 101 atoms): 254 to 432 s each on 16 vCPUs (AMD EPYC, Intel Xeon).", "r²SCAN optical spectrum in VASP, 4 runs (98 to 101 atoms): 514 to 1,317 s each on 16 vCPUs (AMD EPYC).", "r²SCAN+rVV10 elastic constants in VASP, with no result: 1,361 s on 16 vCPUs (AMD EPYC)."]}